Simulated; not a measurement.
{"fragment": "CH3CN", "formula": "C2H3N", "face": "CoAl(110)", "about": "Part of a network of reactions for the thermal atomic layer deposition of CoAl on itself. The slab was cut from the crystal at rev-vdW-DF2's lattice (a = 2.839 Å), and is 6.2 Å thick, with its lowest 50% of atoms held and Al and Co outermost. It's the face that NiAl and RhAl have lowest in rev-vdW-DF2, and its surface energy is 5% above that of CoAl's own lowest, (210), at the middle of the film's range of chemical potentials. In rev-vdW-DF2's tests of this slab with Cl, CO and an adatom, a finer k-mesh than the energies' moved an energy of adsorption by up to 0.02 eV (0.8%), a wider cell (where the site was the same) by 0.006 eV (0.3%), and more held layers by 0.04 eV (1.9%), where the percentages are of those energies' mean size. The clean slab has no moment in rev-vdW-DF2, but r²SCAN+rVV10 has a magnetic state that is 41 meV an atom lower, which isn't used.", "method": "Plane-wave PAW DFT. rev-vdW-DF2 made the structures and vibrations, from starts that learned potentials proposed, and r²SCAN+rVV10, optB88-vdW and RPBE are single points on those structures. optB88-vdW is close kin to rev-vdW-DF2, so their agreement shows little, and RPBE has no dispersion, so it binds large fragments too weakly. A star marks what is adsorbed. Each fragment is alone in its cell on a clean face, where a film that grows is crowded and rough. Energies are electronic, with no zero-point energy unless they say so. The slab is Al32Co32, with its lowest 32 atoms held, in a cell of 0.91 nm² by 22.5 Å, with a dipole correction. Its k-mesh is 2×2 shifted for structures and 3×3 shifted for energies, which are extrapolated from a Gaussian smearing of 0.2 eV. Each energy had a search for lower electronic states. rev-vdW-DF2's also tested for a magnet, and the other methods have spin only where it found one. Free molecules and solids were relaxed in rev-vdW-DF2 too, in cells and meshes of their own, and each method has one cutoff for them and the slab. Atoms count as bonded within 1.22 times the sum of their covalent radii plus 0.1 Å, and hollows of different stacking aren't told apart. Wavenumbers are with the slab held still, so by the reduced mass the stretch of a bond to one of its atoms is too low, by up to about half where that atom is much the lighter.", "search": "The learned potential PET-MAD relaxed 112 starts, which were made by docking it at random sites. It then tried 64 changes to the lowest. Another learned potential relaxed 144 more starts. DFT relaxed 2 of the proposed structures.", "known_errors": ["Against 9 binding energies of H, O and small molecules on Ru, Rh and Ir, derived from measurements, the mean absolute error was 0.33 eV (29% of the mean size) in rev-vdW-DF2, 0.49 (43%) in r²SCAN+rVV10, 0.33 (29%) in optB88-vdW and 0.29 (25%) in RPBE. In rev-vdW-DF2, all of them were too strong. RPBE's error is mostly that of NH₃ and two alkanes, which it binds too weakly or not at all. In rev-vdW-DF2, 7 differences between them of over 0.2 eV (0.61 on average) were 25% off, and 100% had the right sign. So rev-vdW-DF2 missed our pass mark (0.2 eV and 25%, with differences under 50% off and 85% right in sign). Trends between faces are barely tested. No measured case had a halogen, a precursor or a large ligand, or was on Mo or a compound.", "A random 75 early fragments were searched again, about three times as hard and from another seed. In rev-vdW-DF2 that found a state over 0.1 eV lower (3% of a mean formation energy) in 6 of them, by at most 0.8 eV. The larger ones among them had had about 50 to 65 starts on PET-MAD, where later ones have 112."], "adsorption_energy_eV": {"reaction": "CH3CN(g) → CH3CN*", "rev-vdW-DF2": -2.17, "r²SCAN+rVV10": -2.52, "optB88-vdW": -2.06, "RPBE": -1.17, "range": "1.35 eV, 68% of their mean size (0.46 eV without RPBE)", "signs": "agree"}, "formation_energy_eV": {"reaction": "2 CH4(g) + NH3(g) → CH3CN* + 4 H2(g)", "rev-vdW-DF2": 1.24, "r²SCAN+rVV10": 1.31, "optB88-vdW": 1.23, "RPBE": 2.32, "range": "1.09 eV, 71% of their mean size (0.08 eV without RPBE)", "signs": "agree"}, "desorption": {"about": "Whole, by detailed balance with an ideal gas, assuming that every collision sticks with no barrier, on 15 sites a nm². It may react sooner. The adsorbate's atoms vibrate harmonically on a rigid slab, with imaginary modes and those under 50 cm⁻¹ raised to that, which understates the entropy of what is loosely bound.", "°C": [200, 300, 400], "rev-vdW-DF2_zero_point_change_on_adsorbing_eV": 0.04, "free_energy_of_adsorption_at_10_Pa_eV": {"rev-vdW-DF2": [-0.88, -0.62, -0.36], "r²SCAN+rVV10": [-1.23, -0.97, -0.71], "optB88-vdW": [-0.78, -0.51, -0.25], "RPBE": [0.12, 0.38, 0.64]}, "log10_rate_constant_per_s": {"rev-vdW-DF2": [-5.3, -1.4, 1.3], "r²SCAN+rVV10": [-9.0, -4.4, -1.3], "optB88-vdW": [-4.2, -0.5, 2.1], "RPBE": [5.4, 7.4, 8.8], "range": [14.4, 11.8, 10.1], "range_without_RPBE": [4.8, 3.9, 3.4]}}, "in_rev-vdW-DF2": {"bonded": "C to 1 Al and 2 Co; N to 1 Al and 2 Co", "bonds_to_the_slab_Å": {"C5–Co(s)": [2.04, 2.04], "C5–Al(s)": [2.22], "N6–Al(s)": [1.86], "N6–Co(s)": [1.99, 1.99]}, "own_bonds_Å": {"C1–H2": 1.1, "C1–H3": 1.1, "C1–H4": 1.1, "C1–C5": 1.5, "C5–N6": 1.31}, "bader_charge_e": -1.3, "bader_charges_e": {"C1": 0.04, "H2": 0.04, "H3": 0.02, "H4": 0.04, "C5": 0.03, "N6": -1.46}, "work_function_eV": {"clean": 5.0, "with_it": 4.5}, "d_band_centre_of_the_bonded_atoms_when_clean_eV": -0.72, "largest_move_of_a_slab_atom_Å": 0.25, "wavenumbers_cm-1": "110 156 162 307 329 346 357 539 947 965 1044 1337 1412 1418 1462 2931 3002 3018", "structure_Å": "C1 0.00 0.00 2.78; H2 0.25 0.93 3.32; H3 0.90 -0.63 2.74; H4 -0.79 -0.54 3.32; C5 -0.50 0.35 1.40; N6 -1.55 1.10 1.15; Al(s) 0.85 -0.60 -0.08; Co(s) -0.13 1.67 -0.12; Co(s) -1.62 -0.43 -0.12; Al(s) -2.75 1.95 0.03"}, "run_times": ["a search for a fragment's poses with the learned potential PET-MAD (70 atoms): 278 s on 16 vCPUs (Intel Xeon).", "relaxations with a learned potential, and not DFT (70 atoms): 22 s on one shared H100.", "rev-vdW-DF2 relaxation of a slab, 3 runs (64 to 70 atoms): 17 to 209 s each on 16 vCPUs (AMD EPYC, Intel Xeon).", "rev-vdW-DF2 single point on a slab, with a search for lower electronic states, 3 runs (64 to 70 atoms): 11 to 198 s each on 16 vCPUs (AMD EPYC).", "r²SCAN+rVV10 single point on a slab, with a search for lower electronic states, 2 runs (64 to 70 atoms): 62 to 71 s each on 16 vCPUs (AMD EPYC).", "optB88-vdW single point on a slab, with a search for lower electronic states, 2 runs (64 to 70 atoms): 23 to 135 s each on 16 vCPUs (AMD EPYC, Intel Xeon).", "RPBE single point on a slab, with a search for lower electronic states, 2 runs (64 to 70 atoms): 15 to 23 s each on 16 vCPUs (AMD EPYC).", "rev-vdW-DF2 force constants of an adsorbate by finite differences in the DFT code (70 atoms): 692 s on 16 vCPUs (Intel Xeon)."]}